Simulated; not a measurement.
{"formula": "Sb1.25Bi0.75Se3", "space_group": "Pnma", "property": "random alloy", "of": {"alloy": "(Sb1-xBix)2Se3", "x": 0.375}, "method": {"name": "r²SCAN+rVV10 on a special quasirandom cell of 80 atoms, at 0 K and without the entropy of mixing; the gap is HSE06's without spin–orbit coupling, self-consistent on one k-point, plus what a dense mesh adds in the end members, and with degenerate band edges averaged", "program": "The DFT code, and icet 4.0 for the arrangement", "known_error": "In our tests on 56 compounds of Tl, Pb or Bi, HSE06 without spin–orbit coupling missed the measured gap by 0.5 eV on average, and was usually too wide; in 15 alloys, mostly of tetrahedral semiconductors, its bowing was 0.2 eV off on average."}, "notes": ["A point with no name holds a band edge of an end member, and in the alloy may lie on a valley's slope.", "The distances are means over each shared site's 3 or 5 nearest atoms.", "Bi is spread evenly over 2 kinds of site, though real atoms may prefer one.", "The formation energy is relative to rhombohedral Bi, rhombohedral Sb and trigonal Se.", "Coordinates of k are in the reciprocal axes of the conventional cell."], "caution": "Some of these results are doubtful; see the notes after them.", "values": {"band_gap_eV": 1.45, "band_gap_with_spin_orbit_eV": 1.14, "gap_type": null, "valence_top_at": "near k = (0, 0, 0.18)", "conduction_bottom_at": "near k = (0, 0, 0.18)", "gaps_to_the_conduction_edge_at_other_points_eV": {"near k = (0, 0.14, 0)": 1.58, "near k = (0.27, 0.29, 0)": 1.59, "zone-boundary point k = (0.5, 0, 0)": 1.7}, "bowing_at_this_x_eV": 0.13, "bowing_with_spin_orbit_eV": 0.43, "end_members_gaps_in_this_structure_eV": {"Sb2Se3": 1.45, "Bi2Se3": 1.54}, "mixing_energy_meV_per_atom": -0.2, "interaction_parameter_eV_per_shared_site": -0.002, "formation_energy_eV_per_atom": -0.341, "density_g_per_cm3": 6.45, "volume_Å3_per_atom": 28.11, "volume_above_vegards_law_percent": 0.3, "mean_nearest_neighbour_distances_Å": {"Sb–Se": 2.79, "Bi–Se": 2.88}}, "structure": {"cell": {"a": 12.018, "b": 4.042, "c": 11.575}, "sites": [[{"Sb": 0.625, "Bi": 0.375}, "4c", 0.0245, 0.25, 0.1703], [{"Sb": 0.625, "Bi": 0.375}, "4c", 0.3516, 0.25, 0.9604], ["Se", "4c", 0.053, 0.25, 0.6312], ["Se", "4c", 0.2124, 0.25, 0.3042], ["Se", "4c", 0.3731, 0.25, 0.553]], "relaxed_in": "r²SCAN+rVV10", "starting_structure": "one between the relaxed Sb2Se3 and Bi2Se3, both begun in the structure of Sb2Se3, which is a measured one from the Crystallography Open Database"}, "ground_state": {"method": "r²SCAN+rVV10", "program": "dft", "energy_above_hull_meV_per_atom": 4}, "notes_on_the_results": {"notes": ["The direct and indirect gaps are too close to tell which is the smaller.", "The gap with spin–orbit coupling is HSE06's, less the 0.31 eV that the coupling takes from r²SCAN+rVV10's gap in this cell.", "Among measured and predicted phases the hull is of another form of Sb2Se3 (Pnma) and Bi2Se3 (R-3m), and lies 4 meV per atom below the end members in this structure, from which the mixing energy is taken.", "The structure is the supercell's average, in Sb2Se3's symmetry, and the atoms lie up to 0.16 Å from its sites. A learned potential took the relaxation's first steps, and DFT finished it."]}, "run_times": {"this_property": ["r²SCAN+rVV10 single point, 2 runs (20 atoms): 16 s (12 k-points) and 2.4 min (20 k-points, spin-polarised) on 4 vCPUs.", "r²SCAN+rVV10 relaxation (20 atoms, 20 k-points, 9 steps): 46 s on 16 vCPUs (Intel Xeon).", "r²SCAN+rVV10 relaxation (20 atoms, 84 k-points, 6 steps): 5 s on one H100 GPU.", "r²SCAN+rVV10 single point with band energies, 3 runs (20 atoms, 20 k-points): from 31 s (bands at 41 k-points) to 59 s (bands at 37 k-points) on 4 vCPUs, summing to 2.2 min.", "r²SCAN+rVV10+SOC single point with band energies (20 atoms, 12 k-points, bands at 15 k-points): 2.5 min on 4 vCPUs (Intel Xeon Platinum 8375C).", "The learned potential PET-MAD, first guess at the structure, which DFT may not use (20 atoms): 19 s on 4 vCPUs (AMD EPYC).", "r²SCAN+rVV10 single point, 3 runs (20 atoms): from 22 s (32 k-points) to 36 s (20 k-points, spin-polarised) on 4 vCPUs (AMD EPYC), summing to 82 s.", "r²SCAN+rVV10 relaxation, 3 runs: from 15 s (20 atoms, 84 k-points, 2 steps) to 2.8 min (80 atoms, 2×2×2 k-mesh, 7 steps) on 16 vCPUs (AMD EPYC), summing to 3.4 min.", "r²SCAN+rVV10 single point with band energies, 5 runs: from 17 s (20 atoms, 20 k-points, bands at 22 k-points) to 50 s (80 atoms, 1 k-point, bands at 5 k-points) on 16 vCPUs (AMD EPYC), summing to 2.3 min.", "r²SCAN+rVV10 single point with band energies, 2 runs (20 atoms, 4 k-points, bands at 6 k-points): 18 to 20 s each on 4 vCPUs (AMD EPYC).", "The learned potential PET-MAD, relaxations of the shaken end members, with the choice of their supercell (80 atoms): 34 s on 4 vCPUs (Intel Xeon).", "HSE06 single point with band energies, 2 runs (20 atoms, 32 k-points, bands at 6 k-points): 35 to 50 s each on 32 vCPUs (AMD EPYC).", "HSE06 single point with band energies, 2 runs (20 atoms, 4 k-points, bands at 6 k-points): 80 to 95 s each on 16 vCPUs (AMD EPYC).", "icet and the learned potential PET-MAD, search for a special quasirandom structure, and its relaxation to start DFT from (80 atoms): 1.9 min on 4 vCPUs (AMD EPYC).", "r²SCAN+rVV10+SOC single point with band energies, 3 runs: from 16 s (20 atoms, 4 k-points, bands at 6 k-points) to 2.0 min (80 atoms, 1 k-point, bands at 1 k-point) on 16 vCPUs (AMD EPYC), summing to 2.6 min.", "HSE06 single point with unfolded bands (80 atoms, 1 k-point, bands at 4 k-points): 45 min on 32 vCPUs (AMD EPYC).", "Together these used 29 vCPU-hours and 5 s of an H100.", "Of these, the runs added for a random alloy's supercell (methods run: r²SCAN+rVV10, a learned potential, HSE06, r²SCAN+rVV10+SOC) used 29 vCPU-hours and 5 s of an H100.", "A calculation may also rest on runs that weren't added for it.", "Its runs, timed or not, include those on its pure end members."]}}